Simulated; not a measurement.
{"formula": "LaFeZr2N4", "space_group": "Cmcm", "property": "relaxed structure and formation energy", "method": {"name": "r²SCAN", "program": "dft", "known_error": "On magnetic metals in our tests, it missed measured formation enthalpies by 0.08 eV per atom and volumes by 2% on average. Its competing phases and elements may have used any of our builds. Put on one zero, their energies agreed within 0.13 meV per atom in nine of ten, but about one magnetic run in fifty ended in another state."}, "notes": ["A learned potential took the relaxation's first steps, and DFT finished it. No distortion of lower symmetry was looked for, except any that an order of spins or orbitals brings, so the crystal may be unstable against one.", "The hull is built from a list of measured and predicted phases of these elements, in the same method. Most of those were relaxed by a learned potential and then loosely by DFT, which in a few left the potential's cell as it was.", "In our tests the cohesive energies of 22 transition metals missed by 0.4 eV per atom on average, and a compound carries its elements' errors in proportion.", "The states at the Fermi level are averaged over about 0.1 eV.", "A label such as N1 counts that element's sites, in the structure's order.", "Our list of phases has no other structure of this formula, so none was compared.", "r²SCAN can give a metal moments that are too large, or that the real one lacks, and can choose the wrong order.", "r²SCAN puts the magnetic metals Cr, Fe and Co too low in energy beside many of their compounds, so this crystal's energy above the hull may be too high."], "caution": "Some of these results are doubtful; see the notes after them.", "values": {"formation_energy_eV_per_atom": -1.492, "energy_above_hull_meV_per_atom": 52, "cohesive_energy_eV_per_atom": 6.38, "band_gap_eV": 0.0, "states_at_fermi_level_per_eV_per_atom": 0.41, "unenhanced_sommerfeld_coefficient_mJ_per_K2_per_mol_of_atoms": 0.97, "density_g_per_cm3": 6.97, "volume_Å3_per_atom": 12.9, "magnetic_order": "antiferromagnetic", "kind_of_order_is_decided_in_this_method": true, "net_moment_μB_per_formula_unit": 0.0, "dimensions_of_bonding": 3, "is_polar": false, "nearest_neighbours_Å": {"Fe–N": 1.94, "Zr–N": 2.14, "La–N": 2.5}, "neighbours": {"La": "8 N (2 at 2.50, 4 at 2.71 and 2 at 3.02 Å), 3 Fe (1 at 2.93 and 2 at 3.12 Å), 2 La at 3.31 Å and 10 Zr (2 at 3.71, 4 at 3.75 and 4 at 3.82 Å)", "Fe": "4 N (2 at 1.94 and 2 at 1.96 Å), 4 Zr at 2.80 Å and 3 La (1 at 2.93 and 2 at 3.12 Å) [FeN₄ tetrahedron, angles 106 to 115°]", "Zr": "6 N at 2.14 to 2.36 Å, 2 Fe at 2.80 Å, 5 Zr (1 at 3.17, 2 at 3.29 and 2 at 3.31 Å) and 5 La (1 at 3.71, 2 at 3.75 and 2 at 3.82 Å) [ZrN₆ octahedron, uneven bonds, angles 85 to 98°]", "N1": "4 Zr at 2.29 Å and 2 La at 3.02 Å", "N2": "2 Fe at 1.96 Å (115° apart), 2 Zr at 2.36 Å and 2 La at 2.50 Å", "N3": "1 Fe at 1.94 Å, 3 Zr (1 at 2.14 and 2 at 2.32 Å) and 2 La at 2.71 Å"}, "shortest_distances_of_other_pairs_Å": {"Fe–Fe": 3.31}, "lowest_mixture_of_other_formulas": [{"formula": "LaZr4N6", "space_group": "Cmcm", "share_of_atoms": 0.688, "formation_energy_eV_per_atom": -1.876, "structure_is_from": "Alexandria"}, {"formula": "LaFeN2", "space_group": "P3_121", "share_of_atoms": 0.25, "formation_energy_eV_per_atom": -1.015, "structure_is_from": "Alexandria"}, {"formula": "Fe", "share_of_atoms": 0.062}], "energy_above_that_mixture_meV_per_atom": 52}, "structure": {"cell": {"a": 3.31, "b": 11.16, "c": 11.175}, "sites": [["La", "4c", 0, 0.1023, 0.25], ["Fe", "4c", 0, 0.8397, 0.25], ["Zr", "8f", 0, 0.367, 0.0499], ["N", "4a", 0, 0, 0], ["N", "4c", 0, 0.4342, 0.25], ["N", "8f", 0, 0.2651, 0.6117]], "relaxed_in": "r²SCAN", "before_relaxation": {"source": "a calculated one from the Alexandria database", "space_group": "Cmcm", "cell": {"a": 3.304, "b": 11.233, "c": 11.18}, "sites": [["La", "4c", 0, 0.1002, 0.25], ["Fe", "4c", 0, 0.8374, 0.25], ["Zr", "8f", 0, 0.3673, 0.05], ["N", "4a", 0, 0, 0], ["N", "4c", 0, 0.4317, 0.25], ["N", "8f", 0, 0.266, 0.6142]]}}, "notes_on_the_results": {"notes": ["Through its 8 N, La shares faces with 2 La, edges with 3 Fe and 10 Zr, and corners with 2 La, 2 Fe and 4 Zr. Through its 4 N, Fe shares edges with 3 La and 4 Zr, and corners with 2 La, 2 Fe (Fe–N–Fe 115°) and 2 Zr. Through its 6 N, Zr shares edges with 5 La, 2 Fe and 5 Zr, and corners with 2 La, 1 Fe and 3 Zr (Zr–N–Zr 143 to 180°).", "The formation energy is relative to double hcp La, ferromagnetic bcc Fe, ω-Zr (lower in r²SCAN than its usual form) and N₂ molecules.", "A non-collinear magnetic order, of which none was calculated, is likely to be lower.", "In its magnetic order, a distortion strains the crystal by up to 0.2% and shifts atoms by up to 0.02 Å, which is averaged out in the structure that is given."]}, "run_times": {"relaxation_and_ground_state": ["The learned potential PET-OMat, first guess at the structure, which DFT may not use (16 atoms): 8 s on 4 vCPUs (Intel Xeon).", "r²SCAN single point, 2 runs (16 atoms): 20 s (240 k-points, light settings) and 23 s (48 k-points, spin-polarised) on 4 vCPUs (AMD EPYC).", "r²SCAN single point, 22 runs (spin-polarised): from 13 s (16 atoms, 240 k-points, light settings) to 4.5 min (64 atoms, 120 k-points) on 16 vCPUs (AMD EPYC), summing to 20 min.", "r²SCAN relaxation, 6 runs (spin-polarised): from 27 s (16 atoms, 192 k-points, 7 steps) to 3.5 min (64 atoms, 48 k-points, 8 steps) on 16 vCPUs (AMD EPYC), summing to 8.4 min.", "r²SCAN single point with band energies (32 atoms, 320 k-points, bands at 193 k-points, spin-polarised): 3.1 min on 16 vCPUs (AMD EPYC).", "Together these used 8.4 vCPU-hours."]}}